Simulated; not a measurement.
{"formula": "Ni2Pt6B", "space_group": "Fm-3m", "property": "altermagnetism and spin splitting", "method": {"name": "r²SCAN", "program": "dft", "known_error": "Its classing of a given order agreed with a second analysis for all 137 antiferromagnets in our tests, so it is as sure as the calculated order and structure."}, "notes": ["In the calculated order, spins are opposed in half of the Ni–Ni pairs at 3.98 Å and in half at 5.63 Å. The real crystal's pattern can be another.", "The values leave out spin–orbit coupling.", "The remaining notes are on the crystal's structure and ground state.", "r²SCAN can give a metal moments that are too large, or that the real one lacks, and can choose the wrong order."], "caution": "The crystal's structure or ground state is in some doubt; see the notes after the results.", "values": {"is_altermagnet": false, "largest_spin_moment_within_a_sphere_μB": 1.18}, "structure": {"cell": {"a": 7.968}, "sites": [["Ni", "8c", 0.25, 0.25, 0.25], ["Pt", "24e", 0.2579, 0, 0], ["B", "4a", 0, 0, 0]], "relaxed_in": "r²SCAN", "starting_structure": "a calculated one from the Alexandria database"}, "ground_state": {"method": "r²SCAN", "program": "dft", "energy_above_hull_meV_per_atom": 97, "magnetic_order": "antiferromagnetic"}, "notes_on_the_results": {"notes": ["It isn't an altermagnet, since a translation takes one spin's atoms to the other's, which makes the two spins' bands the same at every k-point. None of the orders that were searched is one.", "The remaining notes are on the crystal's structure and ground state.", "In its magnetic order, a distortion strains the crystal by up to 1.1%, which is averaged out in the structure that is given."]}}